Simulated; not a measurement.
{"formula": "Ba2Pt6SnGe", "space_group": "C2/m", "property": "Mössbauer parameters", "of": {"nucleus": "119Sn"}, "method": {"name": "r²SCAN", "program": "dft", "known_error": "In our tests its isomer shifts missed 27 measured ones by 0.12 mm/s on average, and its splittings were typically a quarter off, and too large for tin(II)."}, "notes": ["The parameters are for atoms at rest. Velocities are for the γ ray of 23.87 keV. The splitting has the sign of eQVzz, for the excited level's tabulated quadrupole moment Q of −132 mb (Stone, IAEA, INDC(NDS)-0833, 2021).", "The isomer shift is against CaSnO₃ or SnO₂, from the density at the nucleus by a straight line that is fitted to the measured shifts of 27 sites. How well it ranks similar crystals hasn't been tested.", "Spin–orbit coupling is left out, which can move the gradients at and beside Pt and Sn. In our tests it moved some heavy elements' by next to nothing, and Bi's in Bi₂Se₃ by over half."], "structure": {"cell": {"a": 12.47, "b": 5.665, "c": 8.553, "beta": 130.53}, "sites": [["Ba", "4i", 0.2482, 0, 0.8057], ["Pt", "4i", 0.2526, 0, 0.378], ["Pt", "8j", 0.0342, 0.251, 0.2931], ["Sn", "2a", 0, 0, 0], ["Ge", "2d", 0, 0.5, 0.5]], "relaxed_in": "r²SCAN", "starting_structure": "a calculated one from the Alexandria database"}, "values": {"sites": {"Sn": {"isomer_shift_mm_per_s": 1.49, "quadrupole_splitting_mm_per_s": 1.22, "Vzz_1e21_V_per_m2": -14.7, "asymmetry": 0.02, "Vzz_axis": "at 39° to its shortest bond (to Pt)"}}}, "ground_state": {"method": "r²SCAN", "program": "dft", "energy_above_hull_meV_per_atom": 24, "magnetic_order": "none"}, "notes_on_the_results": {"notes": ["By Löwdin's projections, Sn's valence shell holds 1.33 s and 2.81 p electrons, of which the p orbital along the axis of Vzz holds 1.03 electrons, and the two across it 0.89 each on average. These counts move charge from anions to cations, so they compare only between sites with like neighbours, and to about 0.03 electron. In our tests an imbalance of under 0.2 electron followed the gradient poorly. In a few test crystals an s electron was worth about +3.6 mm/s of shift, and a p electron −0.4."]}, "run_times": {"this_property": ["r²SCAN single point with electric field gradients, 2 runs (10 atoms): 22 s (864 k-points) and 45 s (1,792 k-points) on 16 vCPUs (AMD EPYC).", "r²SCAN single point (10 atoms, 384 k-points): 18 s on 16 vCPUs (AMD EPYC).", "Together these used 23 vCPU-minutes."]}}